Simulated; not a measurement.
{"formula": "CsZnGaBr4", "space_group": "P2_1/m", "property": "effective masses", "method": {"name": "r²SCAN+rVV10 without spin–orbit coupling or phonons, as the bare bands' conductivity masses, averaged over each edge's carriers at 300 K", "program": "The DFT code and BoltzTraP2 26.3.1", "known_error": "In our tests against HSE06 with spin–orbit coupling, r²SCAN's mean masses were 8% off for the electrons of 12 semiconductors and 13% off for the holes of nine, which were mostly too light."}, "notes": ["A carrier's mass is the harmonic mean over directions.", "The distance to the next band is the least at one k-point, among the states within 0.1 eV of the edge.", "Coordinates of k are in the reciprocal axes of the conventional cell.", "The remaining notes are on the crystal's structure and ground state.", "The gap of a halide in r²SCAN+rVV10 is typically 25 to 35% too narrow, by our tests."], "caution": "The crystal's structure or ground state is in some doubt; see the notes after the results.", "values": {"electron_mass_mₑ": 0.96, "electron_masses_by_direction_mₑ": {"along a": 0.5, "along b": 1.0, "normal to the ab plane": 6.3}, "electron_density_of_states_mass_mₑ": 2.0, "effective_density_of_conduction_states_at_300_K_per_cm3": 7e+19, "conduction_bottom_at": "near k = (0.5, 0.25, 0)", "distance_to_the_next_conduction_band_eV": 0.01, "hole_mass_mₑ": 1.2, "hole_masses_by_direction_mₑ": {"along a": 0.49, "normal to the ab plane": 4.1, "along b": 4.5}, "hole_density_of_states_mass_mₑ": 1.9, "effective_density_of_valence_states_at_300_K_per_cm3": 6.7e+19, "valence_top_at": "zone-boundary point k = (0.5, 0, 0)", "distance_to_the_next_valence_band_eV": 0.19}, "structure": {"cell": {"a": 6.336, "b": 7.485, "c": 10.572, "beta": 115.05}, "sites": [["Cs", "2e", 0.1864, 0.25, 0.4144], ["Zn", "2e", 0.6782, 0.25, 0.8004], ["Ga", "2e", 0.3493, 0.25, 1.013], ["Br", "2e", 0.8568, 0.25, 0.6425], ["Br", "2e", 0.9186, 0.25, 0.0471], ["Br", "4f", 0.5628, 0.0147, 0.2537]], "relaxed_in": "r²SCAN+rVV10", "starting_structure": "a calculated one from the Alexandria database"}, "ground_state": {"method": "r²SCAN+rVV10", "program": "dft", "energy_above_hull_meV_per_atom": 53, "magnetic_order": "none"}, "notes_on_the_results": {"notes": ["The remaining notes are on the crystal's structure and ground state.", "The crystal's relaxation moved far from the starting structure."]}, "run_times": {"this_property": ["r²SCAN+rVV10 single point with band energies, 6 runs (14 atoms, 24 k-points): from 6 s (bands at 52 k-points) to 32 s (bands at 241 k-points) on 16 vCPUs, summing to 1.7 min.", "BoltzTraP2, band interpolation and Boltzmann transport (14 atoms, 5 bands, 572 irreducible k-points): 20 s on 4 vCPUs (AMD EPYC).", "Together these used 29 vCPU-minutes."]}}